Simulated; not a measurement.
{"formula": "Sr2Pd3ZnAs4", "space_group": "P-4m2", "property": "relaxed structure and formation energy", "method": {"name": "r²SCAN", "program": "dft", "known_error": "On compounds other than oxides and halides in our tests, it missed measured formation enthalpies by 0.06 eV per atom and volumes by 1.6% on average. Its competing phases and elements may have used any of our builds. Put on one zero, their energies agreed within 0.13 meV per atom in nine of ten, but about one magnetic run in fifty ended in another state."}, "notes": ["A learned potential took the relaxation's first steps, and DFT finished it. No distortion of lower symmetry was looked for, except any that an order of spins or orbitals brings, so the crystal may be unstable against one.", "The hull is built from a list of measured and predicted phases of these elements, in the same method. Most of those were relaxed by a learned potential and then loosely by DFT, which in a few left the potential's cell as it was.", "In our tests the cohesive energies of 22 transition metals missed by 0.4 eV per atom on average, and a compound carries its elements' errors in proportion.", "The states at the Fermi level are averaged over about 0.1 eV.", "A label such as Pd1 counts that element's sites, in the structure's order.", "Our list of phases has no other structure of this formula, so none was compared."], "structure": {"cell": {"a": 4.408, "c": 10.36}, "sites": [["Sr", "2g", 0, 0.5, 0.2552], ["Pd", "1a", 0, 0, 0], ["Pd", "2g", 0, 0.5, 0.6201], ["Zn", "1b", 0.5, 0.5, 0], ["As", "1c", 0.5, 0.5, 0.5], ["As", "1d", 0, 0, 0.5], ["As", "2g", 0, 0.5, 0.8641]], "relaxed_in": "r²SCAN", "before_relaxation": {"source": "a calculated one from the Alexandria database", "space_group": "P-4m2", "cell": {"a": 4.422, "c": 10.521}, "sites": [["Sr", "2g", 0, 0.5, 0.2539], ["Pd", "1a", 0, 0, 0], ["Pd", "2g", 0, 0.5, 0.6229], ["Zn", "1b", 0.5, 0.5, 0], ["As", "1c", 0.5, 0.5, 0.5], ["As", "1d", 0, 0, 0.5], ["As", "2g", 0, 0.5, 0.8635]]}}, "values": {"formation_energy_eV_per_atom": -0.797, "energy_above_hull_meV_per_atom": 41, "cohesive_energy_eV_per_atom": 3.68, "band_gap_eV": 0.0, "states_at_fermi_level_per_eV_per_atom": 0.27, "unenhanced_sommerfeld_coefficient_mJ_per_K2_per_mol_of_atoms": 0.64, "density_g_per_cm3": 7.09, "volume_Å3_per_atom": 20.13, "magnetic_order": "none", "dimensions_of_bonding": 3, "is_polar": false, "nearest_neighbours_Å": {"Pd–As": 2.53, "Zn–As": 2.62, "Sr–As": 3.35}, "neighbours": {"Sr": "8 As (4 at 3.35 and 4 at 3.36 Å) and 6 Pd (4 at 3.37 and 2 at 3.44 Å)", "Pd1": "4 As at 2.62 Å and 4 Zn at 3.12 Å [PdAs₄ tetrahedron, angles 107 to 115°]", "Pd2": "5 As at 2.53 Å [distorted PdAs₅ square pyramid]", "Zn": "4 As at 2.62 Å and 4 Pd at 3.12 Å [ZnAs₄ tetrahedron, angles 107 to 115°]", "As1 and As2": "4 Pd at 2.53 Å and 4 Sr at 3.36 Å", "As3": "3 Pd (1 at 2.53 and 2 at 2.62 Å), 2 Zn at 2.62 Å and 4 Sr at 3.35 Å"}, "shortest_distances_of_other_pairs_Å": {"Sr–Zn": 3.44, "Pd–Pd": 3.99}, "lowest_mixture_of_other_formulas": [{"formula": "Sr2Pd3As3", "space_group": "Immm", "share_of_atoms": 0.565, "formation_energy_eV_per_atom": -0.951, "structure_is_by_analogy": true}, {"formula": "SrZn2As2", "space_group": "P-3m1", "share_of_atoms": 0.206, "formation_energy_eV_per_atom": -0.815, "structure_is_from": "the Materials Project"}, {"formula": "SrPd4As6", "space_group": "C2/c", "share_of_atoms": 0.194, "formation_energy_eV_per_atom": -0.581, "structure_is_by_analogy": true}, {"formula": "PdZn", "space_group": "P4/mmm", "share_of_atoms": 0.035, "formation_energy_eV_per_atom": -0.596, "structure_is_from": "the Materials Project"}], "energy_above_that_mixture_meV_per_atom": 41}, "notes_on_the_results": {"notes": ["Through its 8 As, Sr shares faces with 4 Sr and 5 Pd, edges with 4 Sr, 2 Pd and 2 Zn, and corners with 4 Sr, 8 Pd and 4 Zn. Through its 4 As, Pd1 shares edges with 4 Sr and 4 Zn, and corners with 8 Sr and 8 Pd (Pd–As–Pd 115 to 123°). Through its 5 As, Pd2 shares faces with 5 Sr, edges with 4 Pd, and corners with 4 Sr, 6 Pd (Pd–As–Pd 121 to 123°) and 2 Zn. Through its 4 As, Zn shares edges with 4 Sr and 4 Pd, and corners with 8 Sr, 4 Pd and 4 Zn (Zn–As–Zn 115°).", "The formation energy is relative to fcc Sr (ferromagnetic in r²SCAN, unlike the real metal; the moments lower that metal by about 8 meV per Sr atom), fcc Pd (ferromagnetic in r²SCAN, unlike the real metal; the moments lower that metal by about 10 meV per Pd atom), hcp Zn and black As (not its usual form).", "No lower state came from starting with parallel spins."]}, "run_times": {"relaxation_and_ground_state": ["The learned potential PET-MAD, first guess at the structure, which DFT may not use (10 atoms): 12 s on 4 vCPUs (AMD EPYC).", "r²SCAN single point, 5 runs (10 atoms): from 14 s (192 k-points, light settings) to 24 s (432 k-points) on 4 vCPUs (AMD EPYC), summing to 97 s.", "r²SCAN relaxation (10 atoms, 196 k-points, 5 steps): 12 s on 16 vCPUs (AMD EPYC).", "r²SCAN single point with band energies (10 atoms, 256 k-points, bands at 115 k-points): 19 s on 16 vCPUs (AMD EPYC).", "Together these used 16 vCPU-minutes."]}}